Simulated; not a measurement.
{"formula": "BaBiTeO6", "space_group": "P312", "property": "relaxed structure and formation energy", "method": {"name": "r²SCAN", "program": "dft", "known_error": "On oxides and halides in our tests, it missed measured formation enthalpies by 0.07 eV per atom and volumes by 1% on average. Its competing phases and elements may have used any of our builds. Put on one zero, their energies agreed within 0.13 meV per atom in nine of ten, but about one magnetic run in fifty ended in another state."}, "notes": ["A learned potential took the relaxation's first steps, and DFT finished it. No distortion of lower symmetry was looked for, except any that an order of spins or orbitals brings, so the crystal may be unstable against one.", "The values with spin–orbit coupling rest on a further run, with no atom moved and the spins started along c. All the others leave it out. In our tests on four compounds of Pb, formation energies lay 0.12 eV per atom below measured enthalpies on average without the coupling, and 0.03 below with it.", "The hull is built from a list of measured and predicted phases of these elements, in the same method. Most of those were relaxed by a learned potential and then loosely by DFT, which in a few left the potential's cell as it was.", "Without spin–orbit coupling, which lowers free atoms of Tl, Pb, Bi and Po, the cohesive energy is too high.", "The states at the Fermi level are averaged over about 0.1 eV.", "The formation energy is relative to bcc Ba, rhombohedral Bi, trigonal Te and O₂ molecules.", "Our list of phases has no other structure of this formula, so none was compared.", "Without a U, r²SCAN can turn an insulating oxide or halide with moments into a metal.", "r²SCAN can give a metal moments that are too large, or that the real one lacks, and can choose the wrong order.", "By the formula's charges, its Bi or Te has a partly filled s shell, so in the real crystal those ions may split into two valences, and have no moments. In our tests the lowest forms of BaBiO₃, SrBiO₃ and BiO₂ had two Bi sites and no moments."], "caution": "Some of these results are doubtful; see the notes after them.", "values": {"formation_energy_eV_per_atom": -1.611, "energy_above_hull_meV_per_atom": 61, "cohesive_energy_eV_per_atom": 4.24, "band_gap_eV": 0.0, "states_at_fermi_level_per_eV_per_atom": 0.2, "unenhanced_sommerfeld_coefficient_mJ_per_K2_per_mol_of_atoms": 0.48, "density_g_per_cm3": 6.13, "volume_Å3_per_atom": 17.15, "magnetic_order": "ferromagnetic", "kind_of_order_is_decided_in_this_method": false, "net_moment_μB_per_formula_unit": 0.9, "formation_energy_with_spin_orbit_eV_per_atom": -1.549, "band_gap_with_spin_orbit_eV": 0.0, "states_at_fermi_level_with_spin_orbit_per_eV_per_atom": 0.2, "dimensions_of_bonding": 3, "is_polar": false, "nearest_neighbours_Å": {"Te–O": 1.94, "Bi–O": 2.24, "Ba–O": 2.73}, "neighbours": {"Ba": "6 O at 2.73 Å [BaO₆ octahedron, angles 85 to 100°]", "Bi": "6 O at 2.24 Å [BiO₆ octahedron, angles 72 to 97°]", "Te": "6 O at 1.94 Å [TeO₆ octahedron, angles 85 to 96°]", "O": "1 Te at 1.94 Å, 1 Bi at 2.24 Å (Te–O–Bi 101°) and 1 Ba at 2.73 Å"}, "lowest_mixture_of_other_formulas": [{"formula": "Bi6Te2O15", "space_group": "Pnma", "share_of_atoms": 0.348, "formation_energy_eV_per_atom": -1.293}, {"formula": "BaTeO4", "space_group": "Pbcn", "share_of_atoms": 0.303, "formation_energy_eV_per_atom": -1.948, "structure_is_from": "the Materials Project"}, {"formula": "Ba6Bi2Te3O18", "space_group": "Immm", "share_of_atoms": 0.293, "formation_energy_eV_per_atom": -2.148, "structure_is_from": "the Materials Project"}, {"formula": "O2", "space_group": "C2/m", "share_of_atoms": 0.056, "formation_energy_eV_per_atom": -0.028, "structure_is_from": "the Materials Project"}], "energy_above_that_mixture_meV_per_atom": 61}, "structure": {"cell": {"a": 5.614, "c": 5.653}, "sites": [["Ba", "1a", 0, 0, 0], ["Bi", "1d", "1/3", "2/3", 0.5], ["Te", "1f", "2/3", "1/3", 0.5], ["O", "6l", 0.3985, 0.0393, 0.6996]], "relaxed_in": "r²SCAN", "before_relaxation": {"source": "a calculated one from the Alexandria database", "space_group": "P312", "cell": {"a": 5.685, "c": 5.727}, "sites": [["Ba", "1a", 0, 0, 0], ["Bi", "1d", "1/3", "2/3", 0.5], ["Te", "1f", "2/3", "1/3", 0.5], ["O", "6l", 0.4007, 0.0381, 0.701]]}}, "notes_on_the_results": {"notes": ["Through its 6 O, Ba shares corners with 6 Bi and 6 Te. Through its 6 O, Bi shares edges with 3 Te, and corners with 6 Ba. Through its 6 O, Te shares edges with 3 Bi, and corners with 6 Ba.", "The magnetic order is undecided, since no order with opposed spins was tried.", "It has no gap, as the valence and conduction bands overlap, by at least 0.39 eV.", "With spin–orbit coupling it has no gap, as the valence and conduction bands, of both spins together, overlap by at least 0.37 eV. Without it there is none, as they overlap by at least 0.39 eV. The two overlaps come from different k-points, so a change in them needn't all be the coupling's."]}, "run_times": {"relaxation_and_ground_state": ["The learned potential PET-MAD, first guess at the structure, which DFT may not use (9 atoms): 15 s on 4 vCPUs (AMD EPYC).", "r²SCAN single point, 5 runs (9 atoms): from 10 s (5×5×5 k-mesh, light settings) to 54 s (9×9×9 k-mesh) on 4 vCPUs (Intel Xeon), summing to 1.9 min.", "r²SCAN single point (9 atoms, 9×9×9 k-mesh, spin-polarised): 22 s on 16 vCPUs (Intel Xeon).", "r²SCAN relaxation, 2 runs (9 atoms, 7×7×7 k-mesh): 12 s (5 steps) and 39 s (spin-polarised, 6 steps) on 16 vCPUs (Intel Xeon).", "r²SCAN single point with band energies, 4 runs (9 atoms, 9×9×9 k-mesh, spin-polarised): from 22 s (bands at 6 k-points) to 1.7 min (bands at 587 k-points) on 16 vCPUs (Intel Xeon), summing to 3.3 min.", "r²SCAN single point with density of states (9 atoms, 5×5×5 k-mesh, 10×10×10 k-mesh for the density of states, spin-polarised): 30 s on 16 vCPUs (Intel Xeon).", "r²SCAN+SOC single point with density of states (9 atoms, 5×5×5 k-mesh, 10×10×10 k-mesh for the density of states): 48 s on 16 vCPUs (Intel Xeon).", "r²SCAN+SOC single point with band energies (9 atoms, 5×5×5 k-mesh, bands at 18 k-points): 19 s on 16 vCPUs (Intel Xeon).", "Together these used 1.8 vCPU-hours."]}}